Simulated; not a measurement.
{"formula": "NiRh5Al4", "space_group": "P4/mmm", "property": "magnetic moments under pressure", "method": {"name": "r²SCAN, from cells of slightly less and more volume with the shape and atoms relaxed, at 0 K", "program": "dft", "known_error": "In our tests of r²SCAN on three strongly magnetic metals, the net moment's fall with pressure was within 12% of the measured one in two of them, but three times too small in YFe₂, and in 29 crystals whose d ln m/d ln V was 1 or more, another meta-GGA found no magnetic order in half, and typically differed by a factor of two in the rest."}, "notes": ["The remaining notes are on the crystal's structure and ground state.", "r²SCAN can give a metal moments that are too large, or that the real one lacks, and can choose the wrong order."], "caution": "The crystal's structure or ground state is in some doubt; see the notes after the results.", "values": {"log_moment_slope_with_log_volume": 0.67, "hydrostatic_bulk_modulus_GPa": 216}, "structure": {"cell": {"a": 2.972, "c": 14.789}, "sites": [["Ni", "1a", 0, 0, 0], ["Rh", "1d", 0.5, 0.5, 0.5], ["Rh", "2h", 0.5, 0.5, 0.099], ["Rh", "2h", 0.5, 0.5, 0.2996], ["Al", "2g", 0, 0, 0.1945], ["Al", "2g", 0, 0, 0.3984]], "relaxed_in": "r²SCAN", "starting_structure": "a calculated one from the Alexandria database"}, "ground_state": {"method": "r²SCAN", "program": "dft", "energy_above_hull_meV_per_atom": 23, "magnetic_order": "ferromagnetic", "kind_of_order_is_decided_in_this_method": false}, "notes_on_the_results": {"notes": ["With 2% less and more volume (steps of 0.02 in ln V), and the shape and atoms relaxed, in the same magnetic order, the pressure changes by +4.52 and −4.12 GPa, which is a bulk modulus of 216 GPa. Each 1% of volume changes a by 0.33% and c by 0.34%.", "The integral of the spin density's size, which is 0.22 μB per atom, changes by −1.37% when squeezed and by +1.30% when stretched, so d ln m/d ln V is 0.67. The net moment changes by −0.013 and +0.012 μB per formula unit.", "The remaining notes are on the crystal's structure and ground state.", "The magnetic order is undecided, since the lowest states are too close to rank with confidence."]}, "run_times": {"this_property": ["r²SCAN relaxation in a fixed cell, 5 runs (10 atoms, 676 k-points, spin-polarised): from 18 s (1 step) to 30 s (4 steps) on 16 vCPUs (AMD EPYC), summing to 1.9 min."]}}